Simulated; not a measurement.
{"formula": "Cs4MnSbCl12", "space_group": "P4/mmm", "property": "band gap and magnetic moments under pressure", "method": {"name": "r²SCAN+U+rVV10 (U = 1.7 eV on Mn), from cells of slightly less and more volume with the shape and atoms relaxed, at 0 K", "program": "dft", "known_error": "In our tests of r²SCAN on nine mostly stiff crystals without moments, the gap's dE/d ln V was on average 1.0 eV from the measured one and its dE/dP 7 meV per GPa, though a soft crystal's error per GPa can be many times that, and those tests say nothing of a magnet's slopes."}, "notes": ["The slopes leave out spin–orbit coupling, which can change them.", "The remaining notes are on the crystal's structure and ground state.", "In our tests on five chlorides and bromides, the gap in r²SCAN with a U was up to 1.5 eV too narrow.", "r²SCAN+U+rVV10 can choose the wrong magnetic order, or give one to a crystal that really has none."], "caution": "Some of these results are doubtful; see the notes after them.", "structure": {"cell": {"a": 7.315, "c": 9.98}, "sites": [["Cs", "4i", 0, 0.5, 0.2269], ["Mn", "1a", 0, 0, 0], ["Sb", "1d", 0.5, 0.5, 0.5], ["Cl", "2g", 0, 0, 0.2312], ["Cl", "2h", 0.5, 0.5, 0.2609], ["Cl", "4j", 0.238, 0.238, 0], ["Cl", "4k", 0.2669, 0.2669, 0.5]], "relaxed_in": "r²SCAN+U+rVV10 (U = 1.7 eV on Mn)", "starting_structure": "a guess, made by putting other elements into another crystal's structure, and relaxing or resizing it with learned potentials"}, "values": {"gap_slope_with_pressure_meV_per_GPa": -84.7, "gap_slope_with_log_volume_eV": 1.2, "least_direct_gap_slope_with_log_volume_eV": null, "log_moment_slope_with_log_volume": 0.05, "hydrostatic_bulk_modulus_GPa": 14.1}, "ground_state": {"method": "r²SCAN+U+rVV10", "program": "dft", "energy_above_hull_meV_per_atom": 0, "band_gap_eV": 0.12, "band_gap_with_spin_orbit_eV": 0.13, "magnetic_order": "antiferromagnetic"}, "notes_on_the_results": {"notes": ["With 1% less and more volume (steps of 0.01 in ln V), and the shape and atoms relaxed, in the same magnetic order, the pressure changes by +0.15 and −0.14 GPa, which is a bulk modulus of 14.1 GPa. Each 1% of volume changes a by 0.30% and c by 0.40%.", "The r²SCAN+U+rVV10 gap changes by −12 meV when squeezed and by +12 meV when stretched, so dE/d ln V is 1.20 eV and dE/dP is −84.7 meV per GPa.", "The least direct gap is given no slope, since the cell folds the bands of a smaller one.", "The integral of the spin density's size, which is 0.25 μB per atom, changes by −0.05% when squeezed and by +0.05% when stretched, so d ln m/d ln V is 0.05.", "Its elastic constants didn't settle whether the structure is mechanically stable, and these results are for it with its symmetry kept.", "The remaining notes are on the crystal's structure and ground state.", "The spins lie 7.3 Å or more apart and hardly couple, so they would be paramagnetic at all but the lowest temperatures.", "The ground state's band edges weren't searched for again with spin–orbit coupling, so its gap with that may be too wide."]}, "run_times": {"this_property": ["r²SCAN+U+rVV10 relaxation in a fixed cell, 5 runs (36 atoms, 36 k-points, spin-polarised): from 42 s (1 step) to 89 s (5 steps) on 16 vCPUs (Intel Xeon), summing to 4.9 min.", "r²SCAN+U+rVV10 single point with band energies, 3 runs (36 atoms, 36 k-points, bands at 35 k-points, spin-polarised): 79 s to 1.8 min each on 16 vCPUs (Intel Xeon), summing to 4.8 min.", "Together these used 2.6 vCPU-hours."]}}